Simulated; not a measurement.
{"formula": "C14H12CuN2O10", "space_group": "P-1", "property": "orbital make-up of the electronic states", "method": {"name": "r²SCAN+rVV10, with Löwdin's projections of the states", "program": "our DFT code", "known_error": "In our tests on 61 crystals, our DFT code and VASP agreed within 0.05 eV on a centre and 1 point on a share nine times in ten, but another choice of orbitals often changes a share by 10 to 60% of itself, and typically moves a centre by 0.1 eV, or by 0.3 for an early metal's d and 0.7 for a metal's p."}, "notes": ["Our DFT code projects the states on free atoms' orbitals, made orthogonal by Löwdin's method, and our own script averages over energy, so counts and shares are approximate.", "A shell's centre is the mean energy of the middle 80% of its filled states, over all its element's atoms, and its marks are the means around their 10% and 90% points. Its count includes its share of the bonds, so a formally empty shell has one too.", "What a shell has below the lowest energy that is counted, as in the 2s bands of N, O and F, is left out, so its count can be short.", "Energies are from the valence-band top, and states are counted down to −12 eV. A shell may have gaps between its marks, so its centre is a mean and needn't be a level. Weight in a distant band can pull a mark far out, and the centre too.", "The shares of the highest filled and the lowest empty state are means over any states that are degenerate with them. Those within 0.3 eV can differ, since a flatter band nearby can outweigh that state.", "The rest of the states lies in shells that aren't named, such as most elements' outer s, or in no orbital, as between the atoms. Most metals' empty p shells aren't projected on, so their neighbours' counts and shares take in part of that weight.", "The remaining notes are on the crystal's structure and ground state.", "r²SCAN binds monovalent Cu in oxides too weakly against divalent Cu and the metal, by about 0.1 eV for each Cu atom in our test against measurement. So it makes Cu₂O unstable against CuO and Cu, though the real one is stable.", "Without a U, the gap in r²SCAN+rVV10 of a compound with moments on an open d shell can be several times too narrow.", "r²SCAN+rVV10 can choose the wrong magnetic order, or give one to a crystal that really has none."], "caution": "The crystal's structure or ground state is in some doubt; see the notes after the results.", "structure": {"cell": {"a": 6.859, "b": 10.074, "c": 11.205, "alpha": 72.99, "beta": 82.48, "gamma": 84.43}, "sites": [["N", "2i", 0.0922, 0.3379, 0.2537], ["N", "2i", 0.3134, 0.6866, 0.241], ["H", "2i", 0.0168, 0.2625, 0.444], ["H", "2i", 0.0447, 0.1873, 0.0282], ["H", "2i", 0.1246, 0.9513, 0.5741], ["H", "2i", 0.1295, 0.2226, 0.705], ["H", "2i", 0.1628, 0.3561, 0.815], ["H", "2i", 0.1953, 0.4308, 0.6701], ["H", "2i", 0.3165, 0.784, 0.051], ["H", "2i", 0.373, 0.5425, 0.8295], ["H", "2i", 0.4067, 0.8223, 0.4677], ["H", "2i", 0.3876, 1.0141, 0.0725], ["H", "2i", 0.4104, 0.6174, 0.6843], ["H", "2i", 0.4694, 0.7486, 0.7934], ["Cu", "2i", 0.2146, 0.5081, 0.248], ["C", "2i", 0.0132, 0.2436, 0.3541], ["C", "2i", 0.0498, 0.8964, 0.7746], ["C", "2i", 0.0306, 0.2033, 0.1206], ["C", "2i", 0.0612, 0.8752, 0.6565], ["C", "2i", 0.1104, 0.0286, 0.7905], ["C", "2i", 0.1011, 0.3189, 0.1391], ["C", "2i", 0.2022, 0.4305, 0.0365], ["C", "2i", 0.2876, 0.5668, 0.4596], ["C", "2i", 0.3355, 0.6958, 0.3558], ["C", "2i", 0.3359, 0.7972, 0.1412], ["C", "2i", 0.3848, 0.8173, 0.3751], ["C", "2i", 0.379, 0.924, 0.1536], ["C", "2i", 0.4042, 0.9342, 0.2716], ["C", "2i", 0.4432, 0.0697, 0.2909], ["O", "2i", 0.1108, 0.1312, 0.6855], ["O", "2i", 0.1189, 0.3592, 0.7345], ["O", "2i", 0.1496, 0.0383, 0.8902], ["O", "2i", 0.22, 0.4702, 0.4285], ["O", "2i", 0.2425, 0.4156, 0.9293], ["O", "2i", 0.2427, 0.5361, 0.0668], ["O", "2i", 0.3098, 0.5614, 0.5697], ["O", "2i", 0.4128, 0.091, 0.3932], ["O", "2i", 0.454, 0.6114, 0.7654], ["O", "2i", 0.4895, 0.8387, 0.8137]], "relaxed_in": "r²SCAN+rVV10", "starting_structure": "a measured one from the Crystallography Open Database"}, "values": {"filled_shells": {"N 2p": {"electrons_per_atom": 3.4, "centre_eV": -5.2, "lower_mark_eV": -9.4, "upper_mark_eV": -2.2}, "H 1s": {"electrons_per_atom": 0.5, "centre_eV": -6.78, "lower_mark_eV": -9.7, "upper_mark_eV": -3.9}, "Cu 3d": {"electrons_per_atom": 9.2, "centre_eV": -1.98, "lower_mark_eV": -4.3, "upper_mark_eV": -0.4}, "C 2p": {"electrons_per_atom": 2.3, "centre_eV": -5.51, "lower_mark_eV": -9.3, "upper_mark_eV": -1.9}, "O 2p": {"electrons_per_atom": 4.7, "centre_eV": -4.07, "lower_mark_eV": -8.1, "upper_mark_eV": -1.3}}, "shares_within_0.3_eV_of_the_valence_band_top_percent": {"Cu 3d": 50, "O 2p": 29, "N 2p": 10, "C 2p": 3, "H 1s": 1, "the rest": 7}, "shares_within_0.3_eV_of_the_conduction_band_bottom_percent": {"Cu 3d": 51, "O 2p": 17, "N 2p": 12, "C 2p": 12, "H 1s": 1, "the rest": 7}, "shares_of_the_highest_filled_state_percent": {"Cu 3d": 34, "O 2p": 34, "N 2p": 19, "C 2p": 5, "H 1s": 1, "the rest": 8}, "shares_of_the_lowest_empty_state_percent": {"Cu 3d": 59, "O 2p": 17, "N 2p": 11, "C 2p": 4, "H 1s": 1, "the rest": 8}, "other_spins_edge_below_the_valence_band_top_eV": 0.14, "other_spins_edge_above_the_conduction_band_bottom_eV": 0.28, "top_and_bottom_have_opposite_spins": true}, "ground_state": {"method": "r²SCAN+rVV10", "program": "our DFT code", "energy_above_hull_meV_per_atom": 161, "magnetic_order": "ferromagnetic", "kind_of_order_is_decided_in_this_method": false}, "notes_on_the_results": {"notes": ["The remaining notes are on the crystal's structure and ground state.", "Its volume ends 7% smaller than in the measured structure from which it began. The calculation leaves out thermal and zero-point expansion.", "The magnetic order is undecided, since the lowest states are too close to rank with confidence."]}, "run_times": {"this_property": ["Our DFT code, r²SCAN+rVV10 single point with density of states (78 atoms, 36 k-points, 288-point k-mesh for the density of states, spin-polarised): 14 min on 16 vCPUs (Intel Xeon)."]}}